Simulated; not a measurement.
{"formula": "RbK3Ag2As2", "space_group": "Pm", "property": "relaxed structure and formation energy", "method": {"name": "r²SCAN+rVV10", "program": "dft"}, "notes": ["A learned potential took the relaxation's first steps, and DFT finished it. No distortion of lower symmetry was looked for, except any that an order of spins or orbitals brings, so the crystal may be unstable against one.", "The hull is built from a list of measured and predicted phases of these elements, in the same method. Most of those were relaxed by a learned potential and then loosely by DFT, which in a few left the potential's cell as it was.", "In our tests the cohesive energies of 22 transition metals missed by 0.4 eV per atom on average, and a compound carries its elements' errors in proportion.", "A label such as K1 counts that element's sites, in the structure's order.", "The formation energy is relative to bcc Rb, bcc K, fcc Ag and grey As.", "Our list of phases has no other structure of this formula, so none was compared.", "The gap in r²SCAN+rVV10 is typically 20 to 30% too narrow, by our tests."], "values": {"formation_energy_eV_per_atom": -0.477, "energy_above_hull_meV_per_atom": 4, "cohesive_energy_eV_per_atom": 2.48, "band_gap_eV": 1.44, "gap_is_direct": false, "least_direct_gap_eV": 1.51, "density_g_per_cm3": 3.96, "volume_Å3_per_atom": 29.78, "magnetic_order": "none", "dimensions_of_bonding": 3, "is_polar": true, "nearest_neighbours_Å": {"Ag–As": 2.54, "K–As": 3.38, "K–K": 3.43, "Rb–K": 3.44}, "neighbours": {"Rb": "6 K at 3.44 to 4.19 Å, 4 As (1 at 3.49, 1 at 3.50 and 2 at 3.59 Å) and 4 Ag (2 at 3.65 and 2 at 3.72 Å)", "K1": "4 As (1 at 3.38, 1 at 3.47 and 2 at 3.50 Å), 2 Rb at 3.44 and 4.19 Å, 4 Ag (2 at 3.65 and 2 at 3.87 Å) and 4 K (2 at 3.75 and 2 at 3.80 Å)", "K2": "4 K (1 at 3.43, 2 at 3.75 and 1 at 4.20 Å), 4 As (1 at 3.47, 1 at 3.53 and 2 at 3.58 Å), 4 Ag (2 at 3.61 and 2 at 3.74 Å) and 2 Rb at 3.79 Å", "K3": "4 As (1 at 3.39, 1 at 3.48 and 2 at 3.49 Å), 4 K (1 at 3.43, 2 at 3.80 and 1 at 4.20 Å), 4 Ag (2 at 3.63 and 2 at 3.87 Å) and 2 Rb at 3.75 Å", "Ag": "2 As at 2.54 Å (179° apart), 2 Ag at 2.99 and 3.00 Å, 4 K at 3.61 to 3.74 Å and 2 Rb at 3.65 and 3.72 Å", "As1 and As2": "2 Ag at 2.54 Å (72° apart), 6 K at 3.38 to 3.58 Å and 2 Rb at 3.49 to 3.59 Å"}, "lowest_mixture_of_other_formulas": [{"formula": "K2AgAs", "space_group": "Cmcm", "share_of_atoms": 0.75, "formation_energy_eV_per_atom": -0.486, "structure_is_from": "the Materials Project"}, {"formula": "Rb2AgAs", "space_group": "Cmcm", "share_of_atoms": 0.25, "formation_energy_eV_per_atom": -0.463, "structure_is_by_analogy": true}], "energy_above_that_mixture_meV_per_atom": 4}, "structure": {"cell": {"a": 6.308, "b": 5.987, "c": 6.486, "beta": 103.45}, "sites": [["Rb", "1a", 0, 0, 0], ["K", "1a", 0.3471, 0, 0.6624], ["K", "1b", 0.0704, 0.5, 0.3688], ["K", "1b", 0.7254, 0.5, 0.7066], ["Ag", "2c", 0.5382, 0.2505, 0.1858], ["As", "1a", 0.7883, 0, 0.451], ["As", "1b", 0.2848, 0.5, 0.9226]], "relaxed_in": "r²SCAN+rVV10", "before_relaxation": {"source": "a calculated one from the Open Quantum Materials Database", "space_group": "Pm", "cell": {"a": 6.457, "b": 6.159, "c": 6.529, "beta": 103.85}, "sites": [["Rb", "1a", 0, 0, 0], ["K", "1a", 0.3475, 0, 0.6584], ["K", "1b", 0.0579, 0.5, 0.3677], ["K", "1b", 0.7114, 0.5, 0.7082], ["Ag", "2c", 0.5322, 0.2507, 0.1847], ["As", "1a", 0.782, 0, 0.4465], ["As", "1b", 0.2779, 0.5, 0.9255]]}}, "notes_on_the_results": {"notes": ["The relaxed crystal is itself among the listed phases, one from OQMD.", "No moments survive from a start with parallel spins.", "The band gap is indirect, from the zone-boundary point k = (0.5, 0, −0.5) to Γ. The least direct gap lies at Γ. Here k is in the reciprocal axes of the conventional cell."], "on_the_method": {"known_error": "On compounds with a large volume per atom in our tests, it missed measured formation enthalpies by 0.06 eV per atom and volumes by 1.7% on average. Its competing phases and elements may have used any of our builds. Put on one zero, their energies agreed within 0.13 meV per atom in nine of ten, but about one magnetic run in fifty ended in another state."}}, "run_times": {"relaxation_and_ground_state": ["The learned potential PET-MAD, first guess at the structure, which DFT may not use (8 atoms): 11 s on 4 vCPUs (Intel Xeon).", "r²SCAN+rVV10 single point, 2 runs (8 atoms): 24 s (36 k-points, spin-polarised) and 32 s (160 k-points) on 4 vCPUs (Intel Xeon).", "r²SCAN+rVV10 relaxation (8 atoms, 36 k-points, 5 steps): 20 s on 4 vCPUs (AMD EPYC).", "r²SCAN+rVV10 single point with band energies (8 atoms, 36 k-points, bands at 111 k-points): 15 s on 16 vCPUs (Intel Xeon).", "r²SCAN+rVV10 single point with band energies (8 atoms, 36 k-points, bands at 10 k-points): 16 s on 4 vCPUs (Intel Xeon).", "Together these used 11 vCPU-minutes."]}}